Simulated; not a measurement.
{"formula": "KCuNiF6", "space_group": "Ima2", "property": "band gap", "method": {"name": "HSE06, without phonons or spin–orbit coupling", "program": "dft", "known_error": "In our tests on 44 magnetic insulators of 3d metals, HSE06 missed the measured gap, mostly an edge of absorption, by 0.7 eV on average, and was usually too wide."}, "notes": ["Whether the gap is direct is judged in the zone of the magnetic cell, which is twice as large as the crystal's primitive cell and folds its bands.", "The remaining notes are on the crystal's structure and ground state.", "A non-collinear magnetic order, of which none was calculated, may be lower.", "r²SCAN+U can choose the wrong magnetic order, or give one to a crystal that really has none."], "values": {"band_gap_eV": 1.89, "gap_type": "direct", "least_direct_gap_eV": 1.89, "sizes_of_the_largest_moments_within_atomic_spheres_μB": {"Ni": 1.74, "Cu": 1.27, "F": 0.13}}, "structure": {"cell": {"a": 7.151, "b": 10.053, "c": 7.195}, "sites": [["K", "4b", 0.25, 0.1473, 0], ["Cu", "4b", 0.25, 0.7494, 0.3365], ["Ni", "4a", 0, 0, 0.5846], ["F", "4b", 0.25, 0.0837, 0.5932], ["F", "4b", 0.25, 0.6904, 0.5881], ["F", "8c", 0.0598, 0.6279, 0.8871], ["F", "8c", 0.0609, 0.6223, 0.295]], "relaxed_in": "r²SCAN+U (U = 2.4 eV on Ni)", "starting_structure": "a calculated one from the Alexandria database"}, "ground_state": {"method": "r²SCAN+U", "program": "dft", "energy_above_hull_meV_per_atom": 5, "band_gap_eV": 0.69, "magnetic_order": "antiferromagnetic"}, "notes_on_the_results": {"notes": ["The remaining notes are on the crystal's structure and ground state.", "The crystal's relaxation began in space group Imma with 18 atoms in the primitive cell, and didn't keep that symmetry."]}, "run_times": {"this_property": ["HSE06 single point with band energies (36 atoms, 18 k-points, bands at 6 k-points, spin-polarised): 1.8 min on 32 vCPUs (Intel Xeon)."]}}